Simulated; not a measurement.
{"title": "Diffusion of N through C49 TiSi₂, as an interstitial", "series": ["Light impurities in C49 TiSi₂, between the sites", "N in silicides, between the sites"], "method": "Plane-wave PAW DFT in VASP 6.6.1, in a neutral periodic cell of the ideal crystal, of fixed size, with no spin–orbit coupling. The supercells have no spin, though PBEsol tested the guest's main structures for a moment. The learned potentials PET-OMat-S 1.0 and PET-MAD-S 1.6 proposed structures and shaped the optimiser's steps, and give none of the values. r²SCAN relaxed them with quicker settings: a coarse 2×2×2 k-mesh, a smearing of 0.2 eV, a cutoff of 400 eV, and softer PAW datasets, some with fewer semicore shells. Those also gave the guest's force constants, by central differences with the host held still. Its final energies are single points at 500 eV, with the recommended or harder datasets, on a 5×5×5 mesh in the coarse mesh's density (Harris's energy), extrapolated from a smearing of 0.1 eV to none. For those each structure was given any symmetry that it had within 0.1 Å, and stretched to those datasets' lattice, which was relaxed at 800 eV. r²SCAN+rVV10, PBEsol and RPBE gave single points at those structures on the coarse mesh, stretched to each one's own lattice (for r²SCAN+rVV10 only to first order, by the pressure), and take r²SCAN's correction for the mesh and its force constants. Each relaxed its own gases and elements.", "search": "Between them the potentials found 25 forms and tried 160 paths. r²SCAN's runs on those that could matter numbered 39 for single points, 4 for relaxations and 12 for searches for saddles. Each new saddle that converged was followed down to its ends. Twenty random cases were searched again, harder and from another seed but with the same potentials. They gave no path that was over 0.02 eV (1%) lower. The guest may push out a host atom that stays near, but the crystal has no other defect. In a real film, grain boundaries are often much faster than the lattice.", "definitions": "A migration barrier is the highest saddle of the lowest path found on which the guest can travel without end in those directions, over its lowest form. Directions are on the conventional cell's three axes. The diffusivity is a lone interstitial's, from harmonic transition-state theory for each hop found, summed over the crystal's network of them. It counts only the guest's own vibrations, and leaves out the host's, tunnelling, recrossing, expansion, melting and changes of phase. The theory fails where a barrier is under a few kT, and an error of 0.1 eV is 0.75 decades at 400 °C. The activation energy and D₀ are those of the tangent to ln D against 1/kT. The permeability is the interstitials' steady flux times a film's thickness, with 1 bar of each named gas on one side and no guest on the other. It assumes a dilute solution, surfaces in equilibrium with the gases, and that no compound of the guest forms, so under a reactive gas it's only a coefficient, to be scaled down to the guest's real activity. A relaxation volume is the defect's swelling of the crystal at a fixed shape: the rise in the cell's pressure times its volume, over the bulk modulus for an even scaling of the perfect crystal. A free crystal's can differ much where the crystal is anisotropic or its atoms shift under pressure, and a small one even in sign. The strain energy is roughly what the even swelling would release, and hasn't been taken off.", "known_errors": "The main method was set against measurements of B, C, N or O in compounds: 1 of its activation energies was off by 8% (0.17 eV too high). That had too few cases for a verdict. Any other quantity here is unchecked. In tests, a still finer mesh moved barriers by up to 0.04 eV (3%) in eight cases, harder datasets at 600 eV by up to 0.01 eV (1%) in six, and a self-consistent density by as much in five. The fine mesh's own correction can be 0.2 eV (about 10%), so the path that the coarse one chose may not be quite the lowest. The cell's size wasn't tested. Relaxation volumes come from the coarse mesh, and were up to 12% off for five interstitials, and probably about 20% for copper's vacancy, though one doubtful test gave 50%. A hop that seemed to lie well under the highest had only one single point, which can miss its top.", "doubts": ["Some of these results are doubtful; see the notes after them."], "host": {"name": "C49 TiSi₂", "structure": "ZrSi₂ type (C49)", "space_group": "Cmcm (63)", "r²SCAN lattice constants, Å": [3.53, 13.537, 3.567], "r²SCAN bulk modulus, under a uniform stretch with no relaxation, GPa": 145, "supercell": "120 sites, about 13 Å or more from their images", "formation energy, eV per atom": {"r²SCAN": -0.54, "r²SCAN+rVV10": -0.57, "PBEsol": -0.67, "RPBE": -0.52}, "r²SCAN mean Bader charges, e": {"Ti": 1.23, "Si": -0.61}}, "traps": "In r²SCAN, the Si vacancy binds this guest by 0.58 eV. In r²SCAN, the Ti vacancy binds this guest by 1.07 eV. Such traps lower the effective diffusivity, but not the steady permeation by interstitials.", "values": {"migration barrier within the (0 1 0) plane, eV": {"static": {"r²SCAN": 1.12, "r²SCAN+rVV10": 1.12, "PBEsol": 1.1, "RPBE": 1.02}, "with zero-point energies": {"r²SCAN": 1.09, "r²SCAN+rVV10": 1.09, "PBEsol": 1.07, "RPBE": 0.99}}, "migration barrier in all three dimensions, eV": {"static": {"r²SCAN": 1.56, "r²SCAN+rVV10": 1.58, "PBEsol": 1.53, "RPBE": 1.4}, "with zero-point energies": {"r²SCAN": 1.52, "r²SCAN+rVV10": 1.54, "PBEsol": 1.49, "RPBE": 1.35}}, "agreement": "r²SCAN, r²SCAN+rVV10, PBEsol and RPBE put the lowest static barrier from 1.02 to 1.12 eV, a spread of 9% of r²SCAN's value.", "diffusivity in the fastest direction": {"direction, in r²SCAN at 400 °C": "along [0 0 1]", "log₁₀ D, with D in m²/s": {"100 °C": {"r²SCAN": -20.8, "r²SCAN+rVV10": -20.8, "PBEsol": -20.5, "RPBE": -19.5}, "400 °C": {"r²SCAN": -14.1, "r²SCAN+rVV10": -14.2, "PBEsol": -14.0, "RPBE": -13.4}, "800 °C": {"r²SCAN": -11.0, "r²SCAN+rVV10": -11.1, "PBEsol": -11.0, "RPBE": -10.6}}, "activation energy at 400 °C, eV": {"r²SCAN": 1.11, "r²SCAN+rVV10": 1.11, "PBEsol": 1.08, "RPBE": 1.01}, "log₁₀ D₀ at 400 °C, with D₀ in m²/s": {"r²SCAN": -5.8, "r²SCAN+rVV10": -5.9, "PBEsol": -5.9, "RPBE": -5.8}}, "diffusivity in the slowest direction": {"direction, in r²SCAN at 400 °C": "along [0 1 0]", "log₁₀ D, with D in m²/s": {"100 °C": {"r²SCAN": -26.2, "r²SCAN+rVV10": -26.5, "PBEsol": -25.9, "RPBE": -24.1}, "400 °C": {"r²SCAN": -17.0, "r²SCAN+rVV10": -17.2, "PBEsol": -16.9, "RPBE": -15.9}, "800 °C": {"r²SCAN": -12.8, "r²SCAN+rVV10": -12.9, "PBEsol": -12.7, "RPBE": -12.1}}, "activation energy at 400 °C, eV": {"r²SCAN": 1.52, "r²SCAN+rVV10": 1.54, "PBEsol": 1.5, "RPBE": 1.36}, "log₁₀ D₀ at 400 °C, with D₀ in m²/s": {"r²SCAN": -5.6, "r²SCAN+rVV10": -5.6, "PBEsol": -5.7, "RPBE": -5.7}}, "log₁₀ of the permeability in the fastest direction, in atoms m⁻¹ s⁻¹": {"under N₂": {"100 °C": {"r²SCAN": -12.3, "r²SCAN+rVV10": -11.0, "PBEsol": -9.8, "RPBE": -15.7}, "400 °C": {"r²SCAN": 1.2, "r²SCAN+rVV10": 1.9, "PBEsol": 2.5, "RPBE": -0.7}, "800 °C": {"r²SCAN": 7.5, "r²SCAN+rVV10": 7.9, "PBEsol": 8.3, "RPBE": 6.3}}, "under NH₃ and H₂": {"100 °C": {"r²SCAN": -15.5, "r²SCAN+rVV10": -14.3, "PBEsol": -16.3, "RPBE": -16.8}, "400 °C": {"r²SCAN": 1.9, "r²SCAN+rVV10": 2.6, "PBEsol": 1.5, "RPBE": 1.2}, "800 °C": {"r²SCAN": 10.2, "r²SCAN+rVV10": 10.6, "PBEsol": 9.9, "RPBE": 9.8}}}}, "the lowest form, in r²SCAN": {"form": "The guest lies 1.58 Å from the nearest site, which is one of Si.", "guest's nearest atoms' distances, Å": {"Si": [1.75, 1.87, 1.87], "Ti": [2.08, 2.08]}, "guest's Bader charge, e": -2.33, "guest's Bader volume, Å³": 11.4, "quanta of the guest's vibrations, meV": [56, 79, 86], "relaxation volume, Å³": 9.4, "strain energy of the fixed cell, eV": 0.02, "atoms around the guest (x y z from it, Å)": "Si 0.00 1.75 0.00; Si -1.60 -0.97 0.00; Si 1.60 -0.97 0.00; Ti 0.00 -0.44 -2.03; Ti 0.00 -0.44 2.03; Si -1.78 1.63 -1.85; Si -1.78 1.63 1.85; Si 1.78 1.63 -1.85; Si 1.78 1.63 1.85; Ti 0.00 -3.25 0.00"}, "the highest saddle for travel within the (0 1 0) plane, in r²SCAN": {"on a hop in which": "the guest moves 1.49 Å", "form": "The guest lies 1.4 Å from the nearest site, which is one of Si.", "guest's nearest atoms' distances, Å": {"Si": [1.71, 1.77, 2.15], "Ti": [2.01]}, "guest's Bader charge, e": -2.23, "guest's Bader volume, Å³": 11.4, "quanta of the guest's vibrations across the path, meV": [64, 101], "relaxation volume, Å³": 10.3, "strain energy of the fixed cell, eV": 0.03, "atoms around the guest (x y z from it, Å)": "Si -0.58 1.49 -0.60; Si -0.27 -1.32 1.15; Ti 1.62 -0.92 -0.75; Si 1.40 1.13 1.18; Ti -2.11 -0.73 -0.61; Si -2.18 1.27 1.24; Si -0.31 -1.44 -2.43; Si -0.31 -2.98 -0.62; Si 1.46 1.21 -2.43; Si -0.32 1.20 2.95; Ti 1.48 -0.80 2.99; Si 3.17 1.20 -0.63; Si -2.11 1.20 -2.45; Ti -0.33 3.23 1.19"}, "path": {"about": "These hops can be repeated without end, with any steps between forms that differ by under 0.35 Å, which are taken to have no barrier and aren't listed. Energies here are r²SCAN's with the quicker settings, which can be 0.1 eV or more off, over form A, which is the lowest. A form with no energy wasn't fully relaxed in DFT, and its shape may be a learned potential's.", "forms": {"A": {"energy, eV": 0.0, "form": "The guest lies 1.58 Å from the nearest site, which is one of Si.", "guest's nearest atoms' distances, Å": {"Si": [1.75, 1.87, 1.87], "Ti": [2.08, 2.08]}}, "B": {"energy, eV": 0.86, "form": "The guest lies 1.55 Å from the nearest site, which is one of Si.", "guest's nearest atoms' distances, Å": {"Si": [1.74, 1.75, 1.81], "Ti": [2.01]}}, "C": {"energy, eV": 0.37, "form": "The guest lies 1.75 Å from the nearest site, which is one of Si.", "guest's nearest atoms' distances, Å": {"Si": [1.81, 1.88, 1.88], "Ti": [2.03, 2.03]}}}, "hops": [{"from": "A", "to": "B", "in which": "the guest moves 1.43 Å", "top, eV": 0.94}, {"from": "B", "to": "C", "in which": "the guest moves 1.49 Å", "top, eV": 1.1}, {"from": "C", "to": "B", "in which": "the guest moves 1.49 Å", "top, eV": 1.1}, {"from": "B", "to": "A", "in which": "the guest moves 1.43 Å", "top, eV": 0.94}]}, "notes_on_the_results": {"doubts": ["The hop that limits travel in all three dimensions has no final energy, so that barrier is rougher.", "A hop for a further direction lies only a little under the highest by a single point, and its saddle wasn't converged, so that barrier might be higher."]}, "run_times": ["a perfect crystal, relaxed in r²SCAN in VASP, 4 runs (2 to 6 atoms): 74 to 1,802 s each on 32 vCPUs (AMD EPYC, Intel Xeon).", "a perfect crystal, relaxed in PBEsol in VASP, 3 runs (2 to 6 atoms): 35 to 1,110 s each on 32 vCPUs (AMD EPYC).", "a perfect crystal, relaxed in RPBE in VASP, 3 runs (2 to 6 atoms): 33 to 1,062 s each on 32 vCPUs (AMD EPYC, Intel Xeon).", "a perfect crystal, relaxed in r²SCAN+rVV10 in VASP, 3 runs (2 to 6 atoms): 77 to 1,292 s each on 32 vCPUs (AMD EPYC, Intel Xeon).", "a reference gas, relaxed in r²SCAN in VASP, with its vibrations, 3 runs (2 to 4 atoms): 197 to 542 s each on 16 vCPUs (AMD EPYC).", "a reference gas, relaxed in PBEsol in VASP, with its vibrations, 3 runs (2 to 4 atoms): 131 to 211 s each on 16 vCPUs (AMD EPYC).", "a reference gas, relaxed in RPBE in VASP, with its vibrations, 3 runs (2 to 4 atoms): 90 to 210 s each on 16 vCPUs (AMD EPYC).", "a reference gas, relaxed in r²SCAN+rVV10 in VASP, with its vibrations, 3 runs (2 to 4 atoms): 550 to 1,448 s each on 16 vCPUs (AMD EPYC).", "single points in r²SCAN and r²SCAN+rVV10 in VASP, with Bader charges by critic2, and r²SCAN's levels on the fine mesh, 8 runs (120 to 121 atoms): 2,547 to 20,486 s each on 32 vCPUs (AMD EPYC, Intel Xeon).", "a PBEsol single point in VASP, on the coarse mesh, 8 runs (120 to 121 atoms): 563 to 931 s each on 16 vCPUs (AMD EPYC, Intel Xeon).", "a RPBE single point in VASP, on the coarse mesh, 8 runs (120 to 121 atoms): 643 to 1,061 s each on 16 vCPUs (AMD EPYC, Intel Xeon).", "a search for forms and paths with the learned potential PET-OMat-S 1.0, which only proposes structures (121 atoms): 1,608 s on 8 vCPUs (AMD EPYC).", "a search for forms and paths with the learned potential PET-MAD-S 1.6, which only proposes structures (121 atoms): 3,577 s on 8 vCPUs (AMD EPYC).", "the choice of the next runs, with any further paths from the learned potential PET-OMat-S 1.0, 9 runs: 2 to 196 s each on 4 vCPUs (AMD EPYC, Intel Xeon).", "a r²SCAN single point in VASP, to screen a proposed structure, 39 runs (121 atoms): 580 to 1,639 s each on 16 vCPUs (AMD EPYC, Intel Xeon).", "a r²SCAN relaxation in VASP, with the guest's force constants, 4 runs (121 atoms): 2,656 to 4,103 s each on 32 vCPUs (AMD EPYC, Intel Xeon).", "a r²SCAN search for a saddle in VASP, with the guest's force constants and a descent to its ends, 8 runs (121 atoms): 1,784 to 17,657 s each on 32 vCPUs (AMD EPYC, Intel Xeon).", "a r²SCAN search for a saddle in VASP, from an elastic band, with the guest's force constants and a descent to its ends, 4 runs (121 atoms): 7,747 to 17,847 s each on 32 vCPUs (AMD EPYC).", "PBEsol single points in VASP, with and without spin, 2 runs (121 atoms): 2,145 to 2,914 s each on 16 vCPUs (AMD EPYC)."]}